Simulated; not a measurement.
{"material": "amorphous Sb₃₈Ge₂₉Se₃₃", "family": "infrared chalcogenide glasses", "design": {"base": "Se", "second": "Ge", "second_percent": 29, "third": "Sb", "third_percent": 38, "fourth": null, "fourth_percent": 0}, "nominal_atomic_percent": {"Ge": 29.0, "Sb": 38.0, "Se": 33.0}, "method": "One cell of this glass, which learned potentials quenched from the melt and DFT then relaxed. One cell's values scatter about the glass's. The melts were cooled under a load, which was chosen to bring six trial glasses near their measured densities. So fast a quench leaves more disorder than a real glass has, and the composition may really crystallise or unmix. VASP then calculated the cells in r²SCAN+rVV10 at one k-point, without spin. A learned potential proposes how the ions follow a strain or a field, and directions in which it slides are pinned. That can leave one cell's modulus a fifth too high. The moduli are Voigt's averages, an upper bound. Neighbours are counted within 0.4 Å of the sum of their covalent radii but not across four-membered rings, and their means are over the atoms. The mean bond length averages each kind of bond's median. The formation energy is from the elements' crystals and molecules, with no correction. The electrons' responses are plain r²SCAN's. The spectrum is of independent electrons on a finer mesh, with the empty bands raised by HSE06's shift. Tauc's line is fitted where α is 100,000 to 400,000 per cm. The index is at 1550 nm, from that spectrum alone. The index leaves out the defects' absorption, below the Tauc gap or under 0.25 eV in r²SCAN. A nearly gapless cell's index can be a fifth from the others'.", "check_against_measurements": {"summary": "Against measurements on chalcogenide films and glasses, this method's mean error, and its root-mean-square error in a change, were: density 3% low and 4% (32 cases, and 1 with no value); Young's modulus 14% low and 20% (32 cases); index 7% high and 11% (18 cases); dielectric constant κ 4% high and 24% (8 cases, and 2 with no value); Tauc gap 22% low and 29% (27 cases). Over amorphous materials of all sorts, they were 1% high and 2% for 50 bond lengths, and 1% high and 13% for 53 coordination numbers. Between like materials the Tauc gap did no better than predicting no change. There were too few cases to judge dielectric constant κ. No formation energy or thermal conductivity was compared.", "properties": {"density": {"bar": "met", "least_change_taken_as_resolved": "10%"}, "Young's modulus": {"bar": "missed, with an error in a change of 20%, against a bar of 13% and 44% for predicting no change", "least_change_taken_as_resolved": "22%"}, "refractive index": {"bar": "missed, with an error in a change of 11%, against a bar of 3.5% and 22% for predicting no change", "least_change_taken_as_resolved": "13%"}, "mean bond length": {"bar": "missed, with an error in a change of 2.7% among films, against a bar of 2% and 22% for predicting no change", "least_change_taken_as_resolved": "4%"}, "mean coordination number": {"bar": "missed, with an error in a change of 13% (15% among films), against a bar of 10% and 69% for predicting no change", "least_change_taken_as_resolved": "17%"}}, "failed": {"Tauc gap, between like materials": "an error in a change of 29%, against a bar of 9% and 24% for predicting no change"}}, "atoms_in_the_cell": {"Ge": 29, "Sb": 38, "Se": 33}, "density_g_per_cm3": 5.295, "youngs_modulus_gpa": 31.042, "mean_coordination": 3.02, "mean_bond_length_angstrom": 2.627, "formation_energy_ev_per_atom": -0.024, "bulk_modulus_gpa": 22.625, "shear_modulus_gpa": 12.209, "failures": [], "structure_from_the_learned_potential": {"cubic_cell_side_angstrom": 14.246, "positions_angstrom": {"Ge": [[0.906, 6.684, 12.732], [2.999, 13.434, 11.697], [11.239, 13.082, 2.182], [1.597, 7.768, 5.206], [6.39, 1.491, 2.325], [13.076, 8.746, 7.382], [1.121, 6.633, 10.207], [2.477, 3.402, 9.172], [6.04, 12.765, 4.044], [1.905, 10.449, 13.408], [7.201, 4.456, 5.129], [2.698, 3.668, 1.055], [11.094, 9.769, 4.021], [9.312, 11.822, 12.534], [13.715, 4.718, 13.212], [12.061, 11.465, 10.059], [9.882, 0.401, 0.64], [2.769, 0.723, 3.473], [12.891, 4.055, 10.922], [13.529, 0.722, 4.496], [10.57, 6.099, 4.482], [4.856, 2.442, 0.57], [4.866, 0.319, 9.273], [4.128, 7.488, 3.672], [13.055, 9.464, 11.154], [1.154, 2.89, 13.559], [2.822, 3.158, 11.713], [12.877, 0.805, 8.259], [10.676, 1.505, 10.826]], "Sb": [[11.581, 5.814, 0.223], [12.757, 6.04, 2.902], [0.69, 9.112, 9.321], [1.787, 3.242, 3.527], [4.004, 8.931, 7.854], [2.844, 14.055, 0.992], [7.805, 13.987, 13.182], [3.55, 9.234, 11.651], [13.904, 12.559, 8.429], [3.097, 6.191, 0.25], [13.535, 2.357, 2.431], [5.672, 6.27, 1.88], [8.147, 10.184, 10.772], [4.891, 11.686, 10.989], [5.76, 10.87, 0.221], [5.152, 1.007, 4.693], [4.544, 5.209, 12.163], [7.058, 12.085, 7.505], [9.978, 10.629, 8.593], [9.598, 3.674, 14.089], [3.148, 11.507, 8.702], [6.622, 3.186, 10.551], [0.123, 0.569, 0.253], [7.087, 9.17, 2.166], [9.388, 11.15, 2.435], [3.077, 11.19, 1.497], [10.697, 7.862, 8.291], [13.952, 8.946, 13.63], [8.978, 7.811, 12.128], [4.54, 1.29, 12.403], [11.547, 7.307, 10.954], [5.243, 9.984, 4.172], [8.389, 4.887, 8.745], [6.599, 9.371, 6.651], [9.089, 2.264, 2.355], [10.534, 2.502, 5.655], [0.346, 11.13, 3.843], [12.529, 11.059, 6.033]], "Se": [[13.556, 1.735, 10.42], [8.617, 5.278, 3.382], [0.954, 12.384, 12.328], [13.765, 2.145, 6.435], [13.382, 12.061, 1.725], [10.492, 4.053, 10.827], [10.516, 1.128, 7.988], [6.311, 4.159, 13.974], [3.403, 6.323, 5.659], [13.845, 6.884, 6.054], [7.443, 6.865, 10.166], [8.12, 0.894, 10.743], [2.304, 9.896, 6.031], [1.245, 13.527, 4.9], [13.827, 5.173, 9.049], [5.37, 8.525, 13.33], [8.153, 12.728, 5.233], [11.328, 12.932, 11.777], [9.645, 8.228, 5.069], [7.92, 2.387, 6.049], [10.909, 4.949, 6.542], [4.589, 13.141, 7.107], [5.369, 4.116, 3.634], [1.888, 7.866, 2.818], [11.443, 13.757, 4.528], [2.397, 0.273, 9.63], [6.761, 13.306, 1.771], [12.736, 8.66, 2.651], [3.217, 5.844, 9.424], [10.15, 10.354, 0.05], [6.704, 5.891, 6.905], [4.957, 2.722, 8.518], [11.369, 1.789, 13.568]]}}, "structure_relaxed_by_dft": {"cubic_cell_side_angstrom": 14.307, "positions_angstrom": {"Ge": [[0.81, 6.595, 12.767], [3.008, 13.499, 11.681], [11.433, 12.941, 2.351], [1.595, 7.747, 5.381], [6.45, 1.608, 2.156], [13.197, 8.875, 7.51], [1.014, 6.57, 10.247], [2.265, 3.384, 9.199], [6.089, 12.695, 3.666], [1.98, 10.412, 13.442], [7.27, 4.528, 5.084], [2.665, 3.778, 1.054], [11.208, 9.793, 4.091], [9.607, 11.68, 12.889], [13.675, 4.622, 13.226], [12.114, 11.549, 10.239], [10.309, 0.349, 0.921], [2.851, 0.679, 3.415], [12.79, 3.923, 10.963], [13.639, 0.686, 4.569], [10.653, 6.096, 4.474], [4.865, 2.638, 0.463], [4.862, 0.447, 9.15], [4.102, 7.447, 3.834], [13.09, 9.485, 11.229], [1.167, 2.898, 13.62], [2.825, 3.149, 11.723], [12.897, 0.784, 8.328], [10.057, 1.569, 10.565]], "Sb": [[11.627, 5.792, 0.275], [12.845, 6.069, 2.902], [0.731, 9.098, 9.461], [1.842, 3.178, 3.545], [4.28, 8.917, 7.959], [2.962, 14.045, 0.942], [8.387, 13.953, 13.546], [3.715, 9.302, 11.671], [13.928, 12.649, 8.589], [2.91, 6.34, 0.268], [13.67, 2.269, 2.455], [5.603, 6.292, 1.957], [8.245, 10.348, 11.022], [5.047, 11.815, 11.161], [5.825, 10.688, 0.4], [5.289, 0.907, 4.524], [4.38, 5.356, 12.261], [7.141, 12.356, 7.346], [10.006, 10.787, 8.791], [9.713, 3.6, 14.306], [3.378, 11.508, 8.818], [6.332, 3.747, 10.019], [0.218, 0.514, 0.26], [7.146, 8.924, 2.339], [9.474, 11.076, 2.415], [3.082, 11.176, 1.498], [10.747, 8.034, 8.324], [14.039, 8.924, 13.65], [8.907, 7.816, 12.116], [4.549, 1.264, 12.45], [11.519, 7.346, 10.975], [5.281, 9.868, 4.337], [8.375, 5.31, 8.597], [6.813, 9.524, 6.745], [9.161, 2.18, 2.498], [10.521, 2.537, 5.679], [0.496, 11.19, 4.074], [12.638, 11.19, 6.169]], "Se": [[13.499, 1.637, 10.508], [8.732, 5.245, 3.332], [1.001, 12.342, 12.352], [13.767, 2.136, 6.488], [13.638, 12.075, 1.907], [10.375, 4.002, 10.832], [10.512, 1.129, 7.995], [6.301, 4.274, 13.737], [3.323, 6.19, 5.752], [13.82, 6.978, 6.133], [7.28, 7.182, 10.107], [7.617, 1.574, 10.585], [2.392, 9.822, 6.301], [1.329, 13.614, 5.037], [13.698, 5.156, 9.123], [5.4, 8.457, 13.449], [8.181, 12.743, 4.961], [11.446, 12.981, 12.022], [9.696, 8.188, 5.046], [7.938, 2.585, 6.274], [11.023, 4.96, 6.551], [4.597, 13.087, 6.978], [5.426, 4.105, 3.658], [1.86, 7.993, 3.017], [11.559, 13.81, 4.632], [2.405, 0.219, 9.587], [6.675, 13.608, 1.225], [12.746, 8.64, 2.579], [3.037, 5.798, 9.289], [10.445, 10.094, 0.179], [6.729, 6.157, 6.673], [4.649, 2.771, 8.178], [11.537, 1.812, 13.745]]}}, "run_times": ["melt and quench on a learned NEP in LAMMPS, and an anneal on PET-MAD-S 1.6, 6 runs (100 atoms): 700 to 1,375 s each on 4 vCPUs (AMD EPYC, Intel Xeon).", "r²SCAN+rVV10 relaxation in VASP, 6 runs (100 atoms): 312 to 4,293 s each on 16 vCPUs (AMD EPYC, Intel Xeon).", "r²SCAN response to a field in VASP, with no result, 3 runs: 163 to 4,804 s each on 16 vCPUs (AMD EPYC, Intel Xeon).", "r²SCAN+rVV10 elastic constants in VASP, 6 runs (100 atoms): 605 to 939 s each on 16 vCPUs (AMD EPYC, Intel Xeon).", "HSE06 levels in VASP, 4 runs (100 atoms): 120 to 176 s each on 16 vCPUs (Intel Xeon).", "r²SCAN optical spectrum in VASP, 4 runs (100 atoms): 333 to 541 s each on 16 vCPUs (AMD EPYC, Intel Xeon).", "r²SCAN response to a field in VASP (100 atoms): 1,903 s on 16 vCPUs (AMD EPYC).", "r²SCAN+rVV10 force constants in VASP (100 atoms): 486 s on 16 vCPUs (Intel Xeon)."]}